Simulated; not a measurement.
{"formula": "BaSr2Mg", "space_group": "I4/mmm", "property": "Bader charges", "method": {"name": "r²SCAN, with Bader's analysis of the density", "program": "our DFT code", "known_error": "In our tests on over 100 crystals, our DFT code's and VASP's mean charges of an element differed by 0.01 e in the median, and by about 0.3 e at most, in perchlorates, where our DFT code's match a calculation with all the electrons."}, "notes": ["Sites are numbered by element in the order of the structure's list, and are given only where an element's atoms differ by 0.05 e or more.", "A Bader charge is not an oxidation state: in a salt it's usually smaller, and in an alloy it also counts how the atoms share the space.", "Our own script averages the atoms' charges, and gives any maximum of the density on a bond between two like atoms of a non-metal or metalloid to those atoms.", "Electrons between the atoms, as in an electride, count as an atom's unless the density has a maximum there."], "values": {"mean_charges_e": {"Ba": 0.76, "Sr": 0.33, "Mg": -1.43}, "charges_of_unlike_sites_e": {"Sr1": -0.09, "Sr2": 0.76}, "mean_basin_volumes_Å3": {"Ba": 41.3, "Sr": 49.6, "Mg": 56.5}}, "structure": {"cell": {"a": 6.066, "c": 21.42}, "sites": [["Ba", "4e", 0, 0, 0.1502], ["Sr", "4c", 0, 0.5, 0], ["Sr", "4e", 0, 0, 0.3471], ["Mg", "4d", 0, 0.5, 0.25]], "relaxed_in": "r²SCAN", "starting_structure": "a calculated one from the Alexandria database"}, "ground_state": {"method": "r²SCAN", "program": "our DFT code", "energy_above_hull_meV_per_atom": 26, "magnetic_order": "none"}, "run_times": {"this_property": ["Our DFT code, r²SCAN single point with Bader charges (8 atoms, 243 k-points): 21 s on 4 vCPUs (AMD EPYC)."]}}